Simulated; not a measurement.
{"formula": "Li3MnCr2Se6", "space_group": "C2/m", "property": "Bader charges", "method": {"name": "r²SCAN, with Bader's analysis of the density", "program": "our DFT code", "known_error": "In our tests on over 100 crystals, our DFT code's and VASP's mean charges of an element differed by 0.01 e in the median, and by about 0.3 e at most, in perchlorates, where our DFT code's match a calculation with all the electrons."}, "notes": ["A Bader charge is not an oxidation state: in a salt it's usually smaller, and in an alloy it also counts how the atoms share the space.", "Our own script averages the atoms' charges, and gives any maximum of the density on a bond between two like atoms of a non-metal or metalloid to those atoms.", "Electrons between the atoms, as in an electride, count as an atom's unless the density has a maximum there.", "The remaining notes are on the crystal's structure and ground state.", "Without a U, r²SCAN can turn an insulating sulfide or selenide with moments into a metal, as r²SCAN did GaV₄S₈ in our tests, though most such metals had no gap in HSE06 either.", "r²SCAN can give a metal moments that are too large, or that the real one lacks, and can choose the wrong order."], "values": {"mean_charges_e": {"Li": 0.9, "Mn": 1.22, "Cr": 1.29, "Se": -1.08}, "mean_basin_volumes_Å3": {"Li": 3.8, "Mn": 11.2, "Cr": 10.7, "Se": 30.1}}, "structure": {"cell": {"a": 6.427, "b": 11.154, "c": 6.622, "beta": 109.05}, "sites": [["Li", "2a", 0, 0, 0], ["Li", "4g", 0, 0.337, 0], ["Mn", "2d", 0, 0.5, 0.5], ["Cr", "4h", 0, 0.1669, 0.5], ["Se", "4i", 0.2367, 0, 0.7258], ["Se", "8j", 0.2458, 0.3304, 0.7272]], "relaxed_in": "r²SCAN", "starting_structure": "a calculated one from the Alexandria database"}, "ground_state": {"method": "r²SCAN", "program": "our DFT code", "energy_above_hull_meV_per_atom": 25, "magnetic_order": "ferromagnetic"}, "notes_on_the_results": {"notes": ["The remaining notes are on the crystal's structure and ground state.", "The ground state's Fermi level lies about 0.7 eV below a gap of about 0.4 eV, with 1 hole between them for every 12 atoms."]}, "run_times": {"this_property": ["Our DFT code, r²SCAN single point with Bader charges (12 atoms, 8×8×8 k-mesh, spin-polarised): 97 s on 16 vCPUs (Intel Xeon)."]}}